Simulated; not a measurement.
{"formula": "K2MnU2Se6", "space_group": "C2/m", "property": "plasma frequency and Fermi velocity", "method": {"name": "r²SCAN+rVV10", "program": "The DFT code and BoltzTraP2 26.3.1", "known_error": "In our tests on 28 metals, its plasma frequencies missed the measured ones by 13% in the median and were mostly too high, most of all in the magnets Fe and FeSn, at 1.7 and 2.6 times the measured."}, "notes": ["BoltzTraP2 interpolated the bands from 4172 irreducible k-points. The sums over the Fermi surface are at 300 K, without spin–orbit coupling. The plasma frequency is Drude's, unscreened. All electrons are taken to have one mean free path λ, which isn't calculated. Correlations that make electrons heavier are left out.", "In reality an actinide's 5f bands are much changed by spin–orbit coupling and by correlation, which are left out, so these figures are only a rough guide wherever those bands reach the Fermi level.", "These are the figures of the magnetic order that is given, and can change much with that order.", "The remaining notes are on the crystal's structure and ground state.", "A partly filled 5f shell has several states in r²SCAN, and a calculation can end in one that is up to 0.1 eV per atom above the lowest, with another gap and another ranking of the magnetic orders.", "The ground state's moments on uranium are the spins alone, without the orbital moments that spin–orbit coupling brings. The real moments on uranium, and their order, may be quite different, or they may vanish.", "r²SCAN puts the filled 5f levels of uranium too high and the empty ones too low, which can close a gap, and then makes its magnetic order unreliable.", "Without a U, r²SCAN+rVV10 can turn an insulating sulfide or selenide with moments into a metal, as r²SCAN did GaV₄S₈ in our tests, though most such metals had no gap in HSE06 either.", "r²SCAN+rVV10 can give a metal moments that are too large, or that the real one lacks, and can choose the wrong order."], "caution": "Some of these results are doubtful; see the notes after them.", "structure": {"cell": {"a": 7.065, "b": 12.218, "c": 8.044, "beta": 106.96}, "sites": [["K", "4g", 0, 0.1659, 0], ["Mn", "2c", 0, 0, 0.5], ["U", "4h", 0, 0.3337, 0.5], ["Se", "4i", 0.2582, 0, 0.3017], ["Se", "8j", 0.2316, 0.1646, 0.7019]], "relaxed_in": "r²SCAN+rVV10", "starting_structure": "a calculated one from the Alexandria database"}, "values": {"plasma_frequency_eV": 0.54, "rms_fermi_velocity_1e5_m_per_s": 1.21, "resistivity_times_mean_free_path_1e-16_ohm_m2": 222, "lowest_plasma_frequency_eV": 0.04, "highest_plasma_frequency_eV": 0.86, "resistivity_times_mean_free_path_along_best_axis_1e-16_ohm_m2": 88.7, "resistivity_times_mean_free_path_along_worst_axis_1e-16_ohm_m2": null, "spin_polarisation_of_current_percent": 100}, "ground_state": {"method": "r²SCAN+rVV10", "program": "dft", "energy_above_hull_meV_per_atom": 31, "magnetic_order": "ferromagnetic", "kind_of_order_is_decided_in_this_method": false}, "notes_on_the_results": {"notes": ["The plasma frequency is 0.86 eV along a, 0.35 along b and 0.04 normal to the ab plane, with a root mean square of 0.54.", "The resistivity times λ is 88.7 × 10⁻¹⁶ Ω m² along a, 449 along b and 36000 normal to the ab plane, with a harmonic mean of 222. A product of over 999 isn't given as a value, since it is only rough, and the k-mesh's noise can make it far too low.", "The mean plasma frequency is 0.54 eV for the majority spin and 0.00 eV for the minority spin, which add in squares. In these sums the two spins have 0.23 and 0.00 states per eV and atom. With one relaxation time, the current's spin polarisation is 100%, in favour of the majority spin.", "A plasma frequency under 0.2 eV may be mostly the k-mesh's noise.", "In this method it has few carriers, whose number rests on a slight overlap of the bands, so these figures are only rough.", "The remaining notes are on the crystal's structure and ground state.", "The magnetic order is undecided, since the lowest states are too close to rank with confidence."]}, "run_times": {"this_property": ["r²SCAN+rVV10 single point with band energies, 16 runs (11 atoms, 288 k-points, spin-polarised): from 60 s (bands at 476 k-points) to 3.1 min (bands at 504 k-points) on 16 vCPUs, summing to 34 min.", "BoltzTraP2, band interpolation and Boltzmann transport, 4 runs (11 atoms, 4 bands): from 2 s (72 irreducible k-points) to 9 s (1,430 irreducible k-points) on 4 vCPUs (AMD EPYC), summing to 18 s.", "BoltzTraP2, band interpolation and Boltzmann transport (11 atoms, 4 bands, 4,172 irreducible k-points): 44 s on 32 vCPUs (AMD EPYC).", "Together these used 9.5 vCPU-hours."]}}